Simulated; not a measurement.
{"formula": "Y4NiRu2", "space_group": "R-3m", "property": "Mössbauer parameters", "of": {"nucleus": "99Ru"}, "method": {"name": "r²SCAN", "program": "dft", "known_error": "In our tests its isomer shifts missed 11 measured ones by 0.06 mm/s on average, of a range of 1.9."}, "notes": ["The parameters are for atoms at rest. Velocities are for the γ ray of 89.4 keV. The coupling is eQVzz, for the excited level's tabulated quadrupole moment Q of +231 mb (Stone, IAEA, INDC(NDS)-0833, 2021).", "The isomer shift is against Ru metal, from the density at the nucleus by a straight line that is fitted to the measured shifts of 11 sites. Four of those are complex ions, which we calculated in salts of our own choice. We haven't compared this nucleus's calculated couplings with measured ones."], "values": {"sites": {"Ru": {"isomer_shift_mm_per_s": 0.22, "quadrupole_coupling_mm_per_s": -0.06, "Vzz_1e21_V_per_m2": -0.81, "asymmetry": 0, "Vzz_axis": "along c (towards a neighbouring Y)"}}}, "structure": {"cell": {"a": 4.769, "c": 23.425}, "sites": [["Y", "6c", 0, 0, 0.1256], ["Y", "6c", 0, 0, 0.3761], ["Ni", "3a", 0, 0, 0], ["Ru", "6c", 0, 0, 0.2525]], "relaxed_in": "r²SCAN", "starting_structure": "a calculated one from the Alexandria database"}, "ground_state": {"method": "r²SCAN", "program": "dft", "energy_above_hull_meV_per_atom": 55, "magnetic_order": "none"}, "notes_on_the_results": {"notes": ["By Löwdin's projections, Ru's d orbitals hold 7.67 electrons, and dxy + dx²−y² − (dxz + dyz)/2 − dz² is −0.01, with z along the axis of Vzz. These counts move charge from anions to cations, so they compare only between sites with like neighbours, and to about 0.03 electron. A positive imbalance makes Vzz more positive, but uneven p orbitals, which aren't counted, often outweigh it."]}, "run_times": {"this_property": ["r²SCAN single point with electric field gradients (7 atoms, 2,916 k-points): 15 s on 16 vCPUs (AMD EPYC).", "r²SCAN single point with electric field gradients (7 atoms, 1,323 k-points): 20 s on 4 vCPUs (AMD EPYC).", "r²SCAN single point (7 atoms, 784 k-points): 20 s on 4 vCPUs (AMD EPYC).", "Together these used 6.7 vCPU-minutes."]}}